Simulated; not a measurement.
{"formula": "CaCr2O7", "space_group": "P2_1", "property": "electric field gradients and quadrupole couplings", "method": {"name": "r²SCAN", "program": "dft", "known_error": "In our tests on 74 crystals, 83 quadrupole couplings of various elements lay typically 10% from the measured ones, and within 25% four times in five, though small ones can be far off."}, "notes": ["The gradients are for atoms at rest. Vzz is the tensor's principal value of largest size. A coupling is the size of eQVzz/h, for the isotope's tabulated quadrupole moment Q (Stone, IAEA, INDC(NDS)-0833, 2021). A site's number counts its element's sites in the structure's order.", "The remaining notes are on the crystal's structure and ground state.", "In a chromate or an alkali metal's vanadate, the gap in r²SCAN can be too wide, as four were by 15 to 23% in our tests."], "caution": "Some of these results are doubtful; see the notes after them.", "values": {"sites": {"Ca": {"Vzz_1e21_V_per_m2": 2.29, "asymmetry": 0.77, "isotope": "43Ca", "quadrupole_coupling_size_MHz": 2.26, "highest_NQR_line_MHz": 0.455}, "Cr1": {"Vzz_1e21_V_per_m2": 5.8, "asymmetry": 0.2, "isotope": "53Cr", "quadrupole_coupling_size_MHz": 21.1, "highest_NQR_line_MHz": 10.6}, "Cr2": {"Vzz_1e21_V_per_m2": -2.24, "asymmetry": 0.33, "isotope": "53Cr", "quadrupole_coupling_size_MHz": 8.11, "highest_NQR_line_MHz": 4.13}, "O1": {"Vzz_1e21_V_per_m2": -5.73, "asymmetry": 0.55, "Vzz_axis": "at 86° to its shortest bond (to Cr)", "isotope": "17O", "quadrupole_coupling_size_MHz": 3.55, "highest_NQR_line_MHz": 1.01}, "O2": {"Vzz_1e21_V_per_m2": -5.7, "asymmetry": 0.6, "Vzz_axis": "at 85° to its shortest bond (to Cr)", "isotope": "17O", "quadrupole_coupling_size_MHz": 3.53, "highest_NQR_line_MHz": 0.996}, "O3": {"Vzz_1e21_V_per_m2": 3.5, "asymmetry": 0.99, "isotope": "17O", "quadrupole_coupling_size_MHz": 2.17, "highest_NQR_line_MHz": 0.574}, "O4": {"Vzz_1e21_V_per_m2": 3.74, "asymmetry": 0.9, "Vzz_axis": "towards a neighbouring Cr", "isotope": "17O", "quadrupole_coupling_size_MHz": 2.32, "highest_NQR_line_MHz": 0.623}, "O5": {"Vzz_1e21_V_per_m2": -4.9, "asymmetry": 0.92, "Vzz_axis": "at 89° to its shortest bond (to Cr)", "isotope": "17O", "quadrupole_coupling_size_MHz": 3.04, "highest_NQR_line_MHz": 0.814}, "O6": {"Vzz_1e21_V_per_m2": 5.77, "asymmetry": 0.42, "Vzz_axis": "at 21° to its shortest bond (to Cr)", "isotope": "17O", "quadrupole_coupling_size_MHz": 3.57, "highest_NQR_line_MHz": 1.04}, "O7": {"Vzz_1e21_V_per_m2": -2.91, "asymmetry": 0.75, "Vzz_axis": "along b", "isotope": "17O", "quadrupole_coupling_size_MHz": 1.8, "highest_NQR_line_MHz": 0.497}}}, "structure": {"cell": {"a": 6.745, "b": 7.249, "c": 7.215, "beta": 104.95}, "sites": [["Ca", "2a", 0.1295, 0, 0.0324], ["Cr", "2a", 0.2485, 0.9132, 0.571], ["Cr", "2a", 0.3527, 0.4981, 0.0871], ["O", "2a", 0.1093, 0.9855, 0.7079], ["O", "2a", 0.1745, -0.0011, 0.357], ["O", "2a", 0.198, 0.3215, 0.0368], ["O", "2a", 0.2018, 0.6773, 0.0515], ["O", "2a", 0.2496, 0.6967, 0.5658], ["O", "2a", 0.494, 0.4908, 0.32], ["O", "2a", 0.4921, 0.0022, 0.0467]], "relaxed_in": "r²SCAN", "starting_structure": "a calculated one from the Alexandria database"}, "ground_state": {"method": "r²SCAN", "program": "dft", "energy_above_hull_meV_per_atom": 41, "magnetic_order": "none"}, "notes_on_the_results": {"notes": ["By Löwdin's projections, O1's p orbital along the axis of Vzz holds 1.67 electrons, and the two across it 1.51 each on average; O2's p orbital along the axis of Vzz holds 1.68 electrons, and the two across it 1.52 each on average; O6's p orbital along the axis of Vzz holds 1.51 electrons, and the two across it 1.64 each on average. These counts move charge from anions to cations, so they compare only between sites with like neighbours, and to about 0.03 electron. In our tests an imbalance of under 0.2 electron followed the gradient poorly.", "Where the asymmetry is near 1, Vzz's sign and axis say little."]}, "run_times": {"this_property": ["r²SCAN single point with electric field gradients (20 atoms, 120 k-points): 15 s on 16 vCPUs (AMD EPYC).", "r²SCAN single point (20 atoms, 120 k-points): 21 s on 16 vCPUs (AMD EPYC).", "Together these used 9.6 vCPU-minutes."]}}